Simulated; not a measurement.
{"formula": "Ti6RuSn2", "space_group": "P-62m", "property": "altermagnetism and spin splitting", "method": {"name": "r²SCAN", "program": "dft", "known_error": "Its classing of a given order agreed with a second analysis for all 137 antiferromagnets in our tests, so it is as sure as the calculated order and structure."}, "notes": ["The values leave out spin–orbit coupling."], "caution": "The crystal's structure or ground state is in some doubt; see the notes after the results.", "values": {"is_altermagnet": false, "largest_spin_moment_within_a_sphere_μB": 0.36}, "structure": {"cell": {"a": 7.652, "c": 3.172}, "sites": [["Ti", "3f", 0.3825, 0, 0], ["Ti", "3g", 0.7457, 0, 0.5], ["Ru", "1a", 0, 0, 0], ["Sn", "2d", "1/3", "2/3", 0.5]], "relaxed_in": "r²SCAN", "starting_structure": "a calculated one from the Alexandria database"}, "ground_state": {"method": "r²SCAN", "program": "dft", "energy_above_hull_meV_per_atom": 104, "magnetic_order": "antiferromagnetic"}, "notes_on_the_results": {"notes": ["In the calculated order, spins are opposed in all of the Ti2–Ti2 pairs at 3.17 Å. An element's sites are numbered as they come in the structure. The real crystal's pattern can be another.", "It isn't an altermagnet, since a translation takes one spin's atoms to the other's, which makes the two spins' bands the same at every k-point. None of the orders that were searched is one.", "The remaining notes are on the crystal's structure and ground state.", "Only some starts reach its moments, and DFT often gives such a metal moments that the real one lacks, so this one's may not be real."]}}